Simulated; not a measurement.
{"formula": "VIrP", "space_group": "Pnma", "property": "effective masses", "method": {"name": "r²SCAN without spin–orbit coupling or phonons, as the bare bands' conductivity masses, averaged over each edge's carriers at 300 K", "program": "The DFT code and BoltzTraP2 26.3.1", "known_error": "We have no test on magnets, whose masses depend strongly on the functional."}, "notes": ["A carrier's mass is the harmonic mean over directions.", "The distance to the next band is the least at one k-point, among the states within 0.1 eV of the edge.", "Spin–orbit coupling on its heavy atoms can change the masses markedly.", "The moments are held in their order, which a real crystal may have lost at 300 K. Another order, even of nearly the same energy, can halve or double a heavy mass.", "Coordinates of k are in the reciprocal axes of the conventional cell.", "The remaining notes are on the crystal's structure and ground state.", "The ground state's two gaps alone don't show whether spin–orbit coupling has inverted the bands.", "r²SCAN can choose the wrong magnetic order, or give one to a crystal that really has none."], "caution": "Some of these results are doubtful; see the notes after them.", "values": {"electron_mass_mₑ": 1.4, "electron_masses_by_direction_mₑ": {"along a": 1.3, "along b": 1.4, "along c": 1.5}, "electron_density_of_states_mass_mₑ": 2.3, "effective_density_of_conduction_states_at_300_K_per_cm3": 8.5e+19, "conduction_bottom_at": "near k = (0.5, 0.25, 0)", "distance_to_the_next_conduction_band_of_its_spin_eV": 0.33, "hole_mass_mₑ": 1.1, "hole_masses_by_direction_mₑ": {"along a": 0.62, "along c": 1.6, "along b": 1.8}, "hole_density_of_states_mass_mₑ": 2.0, "effective_density_of_valence_states_at_300_K_per_cm3": 7.2e+19, "valence_top_at": "near k = (0, 0.1, 0)", "distance_to_the_next_valence_band_of_its_spin_eV": 0.03}, "structure": {"cell": {"a": 6.172, "b": 3.766, "c": 6.973}, "sites": [["V", "4c", 0.028, 0.25, 0.1684], ["Ir", "4c", 0.1464, 0.25, 0.5666], ["P", "4c", 0.2585, 0.25, 0.8782]], "relaxed_in": "r²SCAN", "starting_structure": "a calculated one from the Alexandria database"}, "ground_state": {"method": "r²SCAN", "program": "dft", "energy_above_hull_meV_per_atom": 0, "magnetic_order": "antiferromagnetic"}, "notes_on_the_results": {"notes": ["HSE06 puts the valence top at Γ, so the holes' masses may differ from these.", "The gap of these bands, 0.28 eV, is well under HSE06's, 0.58, but HSE06 can overstate the gaps of such compounds, so either may be the nearer.", "The real crystal may be a metal, without these band edges.", "The remaining notes are on the crystal's structure and ground state.", "Calculated moments can open a gap as narrow as this crystal's in one that is really a metal, as r²SCAN's do in TaSe₂, though a real gap may also be wider."]}, "run_times": {"this_property": ["r²SCAN single point with band energies, 6 runs (12 atoms, 224 k-points, spin-polarised): from 41 s (bands at 250 k-points) to 52 s (bands at 69 k-points) on 16 vCPUs, summing to 4.6 min.", "r²SCAN single point with band energies (12 atoms, 224 k-points, bands at 1 k-point, spin-polarised): 57 s on 4 vCPUs (AMD EPYC).", "BoltzTraP2, band interpolation and Boltzmann transport (12 atoms, 14 bands, 824 irreducible k-points): 39 s on 4 vCPUs (AMD EPYC).", "Together these used 80 vCPU-minutes."]}}